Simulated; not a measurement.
{"material": "amorphous SiO₂/largely crystalline HfO₂ with an oxide layer of 75% Ac and 25% Lu", "family": "dipole layers between amorphous silica and largely crystalline hafnia", "design": {"dopant": "Ac", "codopant": "Lu", "share": 25}, "added_cations_1e14_per_cm2": {"Ac": 5.44, "Lu": 1.81}, "method": "Learned potentials made this structure. NEP89 quenched the two films, and PET-MAD relaxed them, and then, with every mass set to 25 u, melted the middle of the stack at 5000 K, held it at 3200 K for 4.5 ps, cooled it to 1400 K in 9 ps and then to 100 K, and relaxed it. r²SCAN at 500 eV (PAW, Γ point, dipole correction) then relaxed it for up to 12 steps, towards 0.12 eV/Å. Atoms tagged 0 stayed where the potentials put them, and those tagged 2 moved as one body. The undoped stacks' and crystalline oxides' values were calculated beforehand in the DFT code, with the same PAW files. A threshold shift is the vacuum step of a blank, which is the same stack with a layer of HfO₂, less this stack's.", "check_against_measurements": "This method missed its check: for six elements, differences between mean shifts were 0.32 V off, where 0.25 was allowed and predicting no change gives 0.44. That supports a large change's direction, and not its size. The other quantities are unchecked. No measured shift was compared for Ac. No measured shift was compared for Lu.", "limits": "There is no silicon channel, gate metal or fixed charge, and the layer was put at the interface by hand. The potentials have no explicit long-range electrostatics. PET-MAD's energies favour large dipoles more than r²SCAN's do, so it probably exaggerates differences between layers. The slab's free faces can set its gap. The melt's height is fixed by an assumed volume for each oxide, which the added thickness mostly repeats.", "note": "This is one small glass. Its step scatters from glass to glass by 0.6 to 1.2 V, depending on the layer, so only the mean of many is a prediction. A state's shares are as the DFT code divides it among the atoms, and another division would give other shares.", "zero_of_the_shifts": "The blank only adds HfO₂ to HfO₂, which should shift nothing, yet its vacuum step lies 0.26 ± 0.05 V from that of the stack with no layer, for an unknown cause. So the zero of these shifts is unsure by about that much, and those from the blank were mostly more negative than the measured ones.", "threshold_shift_of_all_cells_V": {"mean": -0.499, "standard_error": 0.071, "cells": 128, "mean_from_the_stack_with_no_layer": -0.234}, "r2SCAN": {"vacuum_step_hafnia_less_silica_eV": -0.568, "slab_gap_eV": 4.112, "highest_filled_state_shares": {"O": 0.95, "Si": 0.0, "Hf": 0.04, "Ac": 0.01, "Lu": 0.01}, "lowest_empty_state_shares": {"O": 0.44, "Si": 0.0, "Hf": 0.55, "Ac": 0.01, "Lu": 0.0}, "threshold_shift_V": -1.076, "largest_force_left_eV_per_angstrom": 0.199, "dopants": {"Ac": {"effective_coordination_number": 5.51, "oxygen_bond_angstrom": 2.522, "share_of_its_oxygens_on_Si": 0.5, "share_of_its_oxygens_on_Hf": 0.5}, "Lu": {"effective_coordination_number": 4.98, "oxygen_bond_angstrom": 2.168, "share_of_its_oxygens_on_Si": 0.55, "share_of_its_oxygens_on_Hf": 0.45}}, "Si_O_Si_bridges": 40, "oxygens_on_one_Si": 16, "O_O_bonds": 0}, "structure_from_the_learned_potentials": {"cell_angstrom": [10.5, 10.5, 30.0], "elements": "O O O O O O Si Si Si O O O Si O Si Si Si Si O O O O O Si O O O Si O O Si O O O Si O O O Si O O Si O O O O O Si Si O Si O O O O O Si O O Si O Si O Si Si Si O O Si O O O O Hf Hf O Hf Hf O O Hf O O O Hf O O O O O O O Hf O Hf O O O O O Hf Hf O O O Hf Hf Hf O Hf O Hf O O O Hf O Hf O O O O O Hf O O O O O Hf O O Hf O Hf O O O Hf O O Hf Hf O O Ac O O O Ac Ac Ac Ac O Lu O O Ac Lu O O O O O", "tags": "11001100000011010001100001110101101101101100000100001011100001010101011112222112122221212122212121222122211211112112121221211112221211111111221211111111111111111111", "positions_angstrom": [[0.384, 5.661, 12.648], [3.41, 5.493, 11.054], [2.245, 6.961, 6.176], [9.739, 0.756, 5.389], [6.428, 9.334, 16.163], [7.274, 9.914, 10.144], [4.377, 3.445, 6.957], [8.325, 4.834, 6.737], [2.793, 5.748, 7.104], [3.972, 4.904, 6.325], [1.731, 2.239, 9.027], [9.006, 8.667, 5.717], [7.712, 9.332, 11.628], [2.472, 7.632, 16.051], [6.05, 4.673, 8.965], [5.949, 0.973, 12.02], [5.438, 9.182, 6.793], [8.047, 7.608, 6.514], [8.058, 1.578, 7.16], [0.7, 1.204, 11.272], [4.029, 7.973, 10.714], [2.16, 9.079, 7.926], [0.265, 2.458, 6.966], [9.608, 6.411, 8.748], [4.755, 3.789, 8.517], [7.032, 3.895, 9.998], [2.959, 10.133, 14.851], [0.25, 10.139, 11.499], [3.973, 8.956, 6.118], [9.351, 2.387, 9.921], [6.451, 1.424, 7.038], [7.162, 2.028, 11.7], [9.445, 4.929, 16.34], [10.213, 9.863, 7.596], [10.119, 4.976, 11.462], [0.714, 3.893, 10.838], [1.187, 9.284, 5.519], [5.573, 6.005, 9.748], [7.918, 5.28, 15.87], [9.506, 5.06, 7.85], [9.528, 5.963, 10.302], [4.156, 2.804, 13.932], [5.422, 9.258, 8.436], [1.712, 4.614, 7.576], [3.032, 2.526, 6.843], [6.487, 8.022, 6.387], [5.645, 2.652, 6.325], [3.963, 6.554, 9.962], [9.346, 2.083, 6.3], [3.34, 6.514, 8.416], [2.411, 8.58, 6.39], [6.914, 4.845, 7.584], [7.449, 7.812, 11.907], [8.411, 7.38, 8.123], [0.587, 9.418, 10.084], [9.185, 9.965, 11.871], [0.53, 2.404, 10.207], [0.404, 7.352, 8.52], [8.251, 6.157, 5.8], [1.647, 2.975, 7.598], [6.047, 0.08, 6.234], [3.484, 6.651, 15.224], [5.942, 1.275, 8.57], [8.12, 3.027, 10.789], [10.173, 9.781, 5.975], [5.897, 10.406, 9.445], [8.738, 3.546, 5.816], [5.026, 0.433, 10.78], [0.667, 8.96, 8.54], [7.651, 5.601, 14.334], [1.106, 9.591, 12.732], [4.973, 1.42, 13.228], [3.252, 5.694, 18.359], [2.111, 4.498, 23.079], [9.108, 4.492, 23.085], [0.359, 0.357, 22.787], [0.364, 7.082, 24.18], [9.445, 5.776, 18.201], [5.664, 9.53, 20.954], [7.362, 5.607, 22.8], [8.026, 10.486, 17.235], [7.362, 0.358, 22.794], [5.614, 5.938, 24.611], [0.344, 3.078, 22.596], [3.86, 1.829, 24.18], [2.84, 7.484, 20.142], [2.109, 0.689, 24.597], [5.384, 4.47, 20.958], [5.608, 3.126, 24.564], [2.06, 10.097, 20.83], [2.119, 8.382, 24.543], [3.878, 8.331, 22.591], [0.355, 1.83, 24.179], [4.376, 3.27, 18.596], [3.869, 7.084, 24.179], [2.767, 3.04, 13.198], [9.115, 8.379, 24.557], [2.12, 9.489, 18.238], [2.115, 5.942, 24.603], [2.103, 3.128, 24.546], [5.614, 9.743, 23.075], [1.039, 0.504, 19.126], [9.111, 0.684, 24.605], [3.864, 0.358, 22.785], [5.619, 8.38, 24.555], [8.031, 1.361, 20.68], [7.316, 8.405, 20.396], [5.614, 4.493, 23.088], [4.464, 8.499, 18.25], [4.146, 2.367, 20.34], [2.312, 4.556, 20.935], [3.852, 5.782, 20.257], [5.606, 0.683, 24.602], [9.078, 4.279, 21.021], [0.302, 4.396, 18.718], [7.358, 1.83, 24.187], [10.015, 1.712, 20.196], [9.11, 9.743, 23.078], [5.864, 6.8, 20.112], [9.117, 5.936, 24.609], [3.868, 3.079, 22.598], [8.607, 9.939, 20.882], [3.866, 5.606, 22.795], [7.291, 5.23, 20.484], [8.504, 6.771, 19.936], [6.147, 2.058, 20.376], [1.673, 1.335, 17.233], [9.102, 3.127, 24.562], [7.356, 3.076, 22.602], [2.112, 9.748, 23.071], [7.022, 3.946, 16.223], [0.361, 5.604, 22.794], [3.796, 9.325, 20.145], [7.353, 8.928, 18.488], [0.489, 3.473, 20.468], [4.106, 0.646, 19.307], [2.009, 2.249, 19.796], [7.69, 4.458, 18.775], [6.061, 7.784, 17.227], [9.992, 10.275, 17.898], [0.358, 8.329, 22.594], [7.367, 7.084, 24.186], [2.247, 7.495, 18.076], [7.368, 8.328, 22.596], [8.795, 4.036, 11.899], [2.38, 3.692, 17.103], [0.336, 7.133, 17.968], [6.484, 1.353, 16.582], [4.034, 2.46, 15.509], [0.748, 10.126, 15.726], [3.425, 9.323, 12.672], [7.398, 2.279, 14.64], [4.212, 0.232, 16.745], [8.942, 0.63, 15.499], [6.449, 2.892, 18.092], [2.785, 5.188, 15.12], [3.684, 7.028, 13.613], [6.118, 6.006, 12.63], [2.395, 5.082, 12.852], [5.304, 3.903, 13.575], [6.71, 10.194, 12.664], [4.954, 6.722, 15.896], [7.67, 6.502, 16.97], [7.865, 1.325, 18.708]]}, "structure_after_r2SCAN": {"cell_angstrom": [10.5, 10.5, 30.0], "elements": "O O O O O O Si Si Si O O O Si O Si Si Si Si O O O O O Si O O O Si O O Si O O O Si O O O Si O O Si O O O O O Si Si O Si O O O O O Si O O Si O Si O Si Si Si O O Si O O O O Hf Hf O Hf Hf O O Hf O O O Hf O O O O O O O Hf O Hf O O O O O Hf Hf O O O Hf Hf Hf O Hf O Hf O O O Hf O Hf O O O O O Hf O O O O O Hf O O Hf O Hf O O O Hf O O Hf Hf O O Ac O O O Ac Ac Ac Ac O Lu O O Ac Lu O O O O O", "tags": "11001100000011010001100001110101101101101100000100001011100001010101011112222112122221212122212121222122211211112112121221211112221211111111221211111111111111111111", "positions_angstrom": [[0.441, 5.652, 12.645], [3.391, 5.596, 10.975], [2.245, 6.961, 6.176], [9.739, 0.756, 5.389], [6.817, 9.541, 15.858], [7.347, 9.934, 10.015], [4.377, 3.445, 6.957], [8.325, 4.834, 6.737], [2.793, 5.748, 7.104], [3.972, 4.904, 6.325], [1.731, 2.239, 9.027], [9.006, 8.667, 5.717], [7.822, 9.345, 11.481], [3.013, 7.993, 15.82], [6.05, 4.673, 8.965], [6.101, 0.949, 11.989], [5.438, 9.182, 6.793], [8.047, 7.608, 6.514], [8.058, 1.578, 7.16], [0.775, 1.241, 11.286], [4.171, 8.064, 10.558], [2.16, 9.079, 7.926], [0.265, 2.458, 6.966], [9.608, 6.411, 8.748], [4.755, 3.789, 8.517], [7.068, 3.853, 9.938], [3.167, 10.421, 14.515], [0.274, 10.184, 11.482], [3.973, 8.956, 6.118], [9.428, 2.388, 9.834], [6.451, 1.424, 7.038], [7.342, 1.931, 11.6], [9.874, 5.092, 16.037], [10.213, 9.863, 7.596], [10.182, 4.976, 11.451], [0.766, 3.911, 10.802], [1.187, 9.284, 5.519], [5.613, 6.015, 9.719], [8.35, 5.515, 15.62], [9.506, 5.06, 7.85], [9.569, 5.944, 10.288], [4.534, 2.982, 13.766], [5.422, 9.258, 8.436], [1.712, 4.614, 7.576], [3.032, 2.526, 6.843], [6.487, 8.022, 6.387], [5.645, 2.652, 6.325], [4.027, 6.61, 9.917], [9.346, 2.083, 6.3], [3.34, 6.514, 8.416], [2.411, 8.58, 6.39], [6.914, 4.845, 7.584], [7.772, 7.797, 11.648], [8.411, 7.38, 8.123], [0.628, 9.463, 10.064], [9.202, 10.132, 11.764], [0.574, 2.423, 10.205], [0.404, 7.352, 8.52], [8.251, 6.157, 5.8], [1.647, 2.975, 7.598], [6.047, 0.08, 6.234], [3.883, 6.912, 14.993], [5.942, 1.275, 8.57], [8.19, 3.011, 10.7], [10.173, 9.781, 5.975], [5.927, 10.404, 9.425], [8.738, 3.546, 5.816], [5.109, 0.472, 10.76], [0.667, 8.96, 8.54], [8.104, 5.692, 14.057], [1.087, 9.565, 12.7], [5.208, 1.508, 13.184], [3.794, 6.01, 17.857], [2.72, 4.82, 22.713], [9.717, 4.814, 22.719], [0.968, 0.678, 22.421], [0.973, 7.403, 23.814], [9.976, 6.057, 17.83], [6.238, 9.794, 20.579], [7.971, 5.929, 22.434], [8.366, 10.785, 16.854], [7.971, 0.68, 22.428], [6.222, 6.259, 24.245], [0.952, 3.4, 22.23], [4.469, 2.15, 23.814], [3.47, 7.648, 19.801], [2.718, 1.01, 24.231], [6.059, 4.871, 20.655], [6.217, 3.448, 24.198], [2.69, 10.389, 20.558], [2.728, 8.703, 24.177], [4.487, 8.652, 22.226], [0.964, 2.151, 23.813], [4.848, 3.761, 18.547], [4.478, 7.405, 23.813], [3.139, 3.287, 13.058], [9.724, 8.7, 24.191], [2.554, 9.712, 18.066], [2.724, 6.263, 24.237], [2.712, 3.45, 24.18], [6.223, 10.065, 22.709], [1.432, 0.761, 18.741], [9.72, 1.005, 24.239], [4.472, 0.68, 22.419], [6.228, 8.701, 24.189], [8.508, 1.636, 20.322], [7.903, 8.716, 19.996], [6.223, 4.814, 22.722], [4.889, 8.775, 17.864], [4.596, 2.539, 20.082], [2.913, 4.802, 20.563], [4.48, 5.913, 19.734], [6.214, 1.005, 24.237], [9.709, 4.687, 20.677], [0.877, 4.751, 18.396], [7.967, 2.151, 23.821], [10.456, 2.08, 19.854], [9.719, 10.064, 22.712], [6.463, 7.076, 19.469], [9.726, 6.258, 24.243], [4.477, 3.401, 22.232], [9.188, 10.226, 20.504], [4.475, 5.927, 22.429], [7.903, 5.567, 20.117], [9.104, 7.096, 19.536], [6.592, 2.333, 20.145], [2.043, 1.501, 16.948], [9.71, 3.448, 24.197], [7.965, 3.398, 22.236], [2.721, 10.069, 22.706], [7.356, 4.283, 16.031], [0.969, 5.926, 22.428], [4.33, 9.559, 19.794], [7.822, 9.2, 18.11], [1.034, 3.774, 20.128], [4.648, 0.914, 18.927], [2.481, 2.494, 19.428], [8.266, 4.654, 18.483], [6.497, 8.0, 16.956], [10.352, 10.542, 17.623], [0.967, 8.651, 22.228], [7.975, 7.405, 23.82], [2.706, 7.751, 17.816], [7.977, 8.649, 22.231], [8.879, 3.978, 11.841], [2.803, 3.876, 16.904], [0.791, 7.454, 17.469], [6.895, 1.654, 16.258], [4.417, 2.752, 15.36], [1.022, 10.13, 15.462], [3.461, 9.49, 12.394], [7.909, 2.711, 14.322], [4.594, 0.411, 16.349], [9.319, 0.852, 15.166], [6.864, 3.166, 17.82], [3.129, 5.471, 14.983], [3.881, 7.226, 13.367], [6.292, 6.271, 12.682], [2.516, 5.271, 12.82], [5.755, 3.973, 13.348], [6.736, 10.062, 12.534], [5.458, 6.96, 15.426], [8.171, 6.791, 16.646], [8.267, 1.602, 18.386]]}, "run_times": ["melt and quench of 2 cells with the learned potential PET-MAD, 64 runs (164 atoms): 3,224 to 7,169 s each on 4 vCPUs (AMD EPYC, Intel Xeon).", "r²SCAN relaxation, 128 runs (164 atoms): 343 to 2,541 s each on 16 vCPUs (AMD EPYC, Intel Xeon).", "HSE06 single point, 4 runs (164 atoms): 760 to 2,092 s each on 16 vCPUs (AMD EPYC, Intel Xeon)."]}